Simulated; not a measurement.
{"formula": "Tl3Sc2PaS6", "space_group": "C2/m", "property": "plasma frequency and Fermi velocity", "method": {"name": "r²SCAN+rVV10", "program": "The DFT code and BoltzTraP2 26.3.1", "known_error": "In our tests on 28 metals, its plasma frequencies missed the measured ones by 13% in the median and were mostly too high, most of all in the magnets Fe and FeSn, at 1.7 and 2.6 times the measured."}, "notes": ["BoltzTraP2 interpolated the bands from 534 irreducible k-points. The sums over the Fermi surface are at 300 K, without spin–orbit coupling. The plasma frequency is Drude's, unscreened. All electrons are taken to have one mean free path λ, which isn't calculated. Correlations that make electrons heavier are left out.", "In reality an actinide's 5f bands are much changed by spin–orbit coupling and by correlation, which are left out, so these figures are only a rough guide wherever those bands reach the Fermi level.", "These are the figures of the magnetic order that is given, and can change much with that order.", "The remaining notes are on the crystal's structure and ground state.", "Few compounds of Pa have been made, so a missing competing phase is likelier than usual.", "A partly filled 5f shell has several states in r²SCAN, and a calculation can end in one that is up to 0.1 eV per atom above the lowest, with another gap and another ranking of the magnetic orders.", "r²SCAN puts the filled 5f levels of protactinium too high and the empty ones too low, which can close a gap, and then makes its magnetic order unreliable.", "r²SCAN+rVV10 can give a metal moments that are too large, or that the real one lacks, and can choose the wrong order."], "caution": "The crystal's structure or ground state is in some doubt; see the notes after the results.", "values": {"plasma_frequency_eV": 2.04, "rms_fermi_velocity_1e5_m_per_s": 3.45, "resistivity_times_mean_free_path_1e-16_ohm_m2": 42.9, "lowest_plasma_frequency_eV": 1.16, "highest_plasma_frequency_eV": 2.41, "resistivity_times_mean_free_path_along_best_axis_1e-16_ohm_m2": 31.0, "resistivity_times_mean_free_path_along_worst_axis_1e-16_ohm_m2": 127, "spin_polarisation_of_current_percent": -4}, "structure": {"cell": {"a": 6.598, "b": 11.428, "c": 8.215, "beta": 105.7}, "sites": [["Tl", "2a", 0, 0, 0], ["Tl", "4g", 0, 0.3339, 0], ["Sc", "4h", 0, 0.1667, 0.5], ["Pa", "2d", 0, 0.5, 0.5], ["S", "4i", 0.2149, 0, 0.6832], ["S", "8j", 0.2352, 0.3267, 0.6836]], "relaxed_in": "r²SCAN+rVV10", "starting_structure": "a calculated one from the Alexandria database"}, "ground_state": {"method": "r²SCAN+rVV10", "program": "dft", "energy_above_hull_meV_per_atom": 63, "magnetic_order": "ferromagnetic", "kind_of_order_is_decided_in_this_method": false}, "notes_on_the_results": {"notes": ["The plasma frequency is 2.41 eV at 3° from a, 2.31 along b and 1.16 at 3° from the normal to the ab plane, with a root mean square of 2.04.", "The resistivity times λ is 31.0 × 10⁻¹⁶ Ω m² at 2° from a, 33.6 along b and 127 at 2° from the normal to the ab plane, with a harmonic mean of 42.9.", "The mean plasma frequency is 1.41 eV for the majority spin and 1.48 eV for the minority spin, which add in squares. In these sums the two spins have 0.19 and 0.15 states per eV and atom, with root-mean-square velocities of 3.18 and 3.77 × 10⁵ m/s. With one relaxation time, the current's spin polarisation is 4%, in favour of the minority spin.", "The remaining notes are on the crystal's structure and ground state.", "The ground state's moments on protactinium are the spins alone, without the orbital moments that spin–orbit coupling brings. The real moments on protactinium, and their order, may be quite different, or they may vanish.", "The magnetic order is undecided, since the lowest states are too close to rank with confidence.", "Spin–orbit coupling takes the ground state's density of states at the Fermi level from 0.36 to 0.64 per eV per atom. So large a change may come from a sharp peak, and is then unreliable."]}, "run_times": {"this_property": ["r²SCAN+rVV10 single point with band energies, 5 runs (12 atoms, 360 k-points, spin-polarised): from 59 s (bands at 72 k-points) to 1.9 min (bands at 534 k-points) on 16 vCPUs (Intel Xeon), summing to 7.8 min.", "BoltzTraP2, band interpolation and Boltzmann transport, 3 runs (12 atoms, 9 bands): from 3 s (72 irreducible k-points) to 4 s (534 irreducible k-points) on 4 vCPUs (AMD EPYC), summing to 10 s.", "Together these used 2.1 vCPU-hours."]}}